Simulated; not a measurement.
{"formula": "YUS4", "space_group": "C2/m", "property": "orbital make-up of the electronic states", "method": {"name": "r²SCAN+rVV10, with Löwdin's projections of the states", "program": "our DFT code", "known_error": "In our tests on 61 crystals, our DFT code and VASP agreed within 0.05 eV on a centre and 1 point on a share nine times in ten, but another choice of orbitals often changes a share by 10 to 60% of itself, and typically moves a centre by 0.1 eV, or by 0.3 for an early metal's d and 0.7 for a metal's p."}, "notes": ["Our DFT code projects the states on free atoms' orbitals, made orthogonal by Löwdin's method, and our own script averages over energy, so counts and shares are approximate.", "A shell's centre is the mean energy of the middle 80% of its filled states, over all its element's atoms, and its marks are the means around their 10% and 90% points. Its count includes its share of the bonds, so a formally empty shell has one too.", "In reality the 5f states of U are much changed by spin–orbit coupling and by correlation, which are left out, so their figures are only a rough guide.", "The shares of the highest filled and the lowest empty state are means over any states that are degenerate with them. Those within 0.3 eV can differ, since a flatter band nearby can outweigh that state.", "The rest of the states lies in shells that aren't named, such as most elements' outer s, or in no orbital, as between the atoms. Most metals' empty p shells aren't projected on, so their neighbours' counts and shares take in part of that weight.", "The d shells of Y and U are wide enough to take in part of the neighbours' states, so their weight in the filled states can be too high.", "The remaining notes are on the crystal's structure and ground state.", "A partly filled 5f shell has several states in r²SCAN, and a calculation can end in one that is up to 0.1 eV per atom above the lowest, with another gap and another ranking of the magnetic orders.", "The ground state's moments on uranium are the spins alone, without the orbital moments that spin–orbit coupling brings. The real moments on uranium, and their order, may be quite different, or they may vanish.", "r²SCAN puts the filled 5f levels of uranium too high and the empty ones too low, so the real gap may be much wider than r²SCAN's.", "With spin–orbit coupling a gap in r²SCAN+rVV10 is usually too narrow, so it needn't be nearer the real one than the gap without.", "r²SCAN+rVV10 can choose the wrong magnetic order, or give one to a crystal that really has none."], "values": {"filled_shells": {"Y 4d": {"electrons_per_atom": 1.7, "centre_eV": null, "lower_mark_eV": null, "upper_mark_eV": -1.2}, "U 6d": {"electrons_per_atom": 2.6, "centre_eV": null, "lower_mark_eV": null, "upper_mark_eV": -1.7}, "U 5f": {"electrons_per_atom": 2.8, "centre_eV": -0.87, "lower_mark_eV": -2.2, "upper_mark_eV": 0.0}, "S 3p": {"electrons_per_atom": 4.4, "centre_eV": -1.97, "lower_mark_eV": -3.2, "upper_mark_eV": -0.8}}, "shares_within_0.3_eV_of_the_valence_band_top_percent": {"U 5f": 95, "S 3p": 4}, "shares_within_0.3_eV_of_the_conduction_band_bottom_percent": {"U 5f": 81, "S 3p": 9, "Y 4d": 4, "U 6d": 2, "the rest": 3}, "shares_of_the_highest_filled_state_percent": {"U 5f": 95, "S 3p": 4, "the rest": 1}, "shares_of_the_lowest_empty_state_percent": {"U 5f": 78, "U 6d": 8, "S 3p": 7, "Y 4d": 3, "the rest": 3}}, "structure": {"cell": {"a": 11.694, "b": 4.034, "c": 6.851, "beta": 101.82}, "sites": [["Y", "2a", 0, 0, 0], ["U", "2d", 0, 0.5, 0.5], ["S", "4i", 0.1197, 0, 0.3893], ["S", "4i", 0.3803, 0, 0.1392]], "relaxed_in": "r²SCAN+rVV10", "starting_structure": "a calculated one from the Alexandria database"}, "ground_state": {"method": "r²SCAN+rVV10", "program": "our DFT code", "energy_above_hull_meV_per_atom": 75, "magnetic_order": "antiferromagnetic"}, "notes_on_the_results": {"notes": ["Part of Y 4d lies far down, among the s bands, which pull its lower mark down to −11.4 eV, and can pull its centre too, which comes out at −3.14 eV, so neither is given as a value.", "Part of U 6d lies far down, among the s bands, which pull its lower mark down to −11.9 eV, and can pull its centre too, which comes out at −4.34 eV, so neither is given as a value.", "Energies are from the valence-band top, and states are counted down to −12 eV, or −17 for Y 4d, U 6d and S 3p. A shell may have gaps between its marks, so its centre is a mean and needn't be a level. Weight in a distant band can pull a mark far out, and the centre too."]}, "run_times": {"this_property": ["Our DFT code, r²SCAN+rVV10 single point with density of states (12 atoms, 80 k-points, 720-point k-mesh for the density of states, spin-polarised): 76 s on 16 vCPUs (Intel Xeon)."]}}